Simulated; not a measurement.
{"formula": "Ca5Si2O8(CO3)", "space_group": "P2_1/c", "property": "point defect", "of": {"defect": "N on O's site", "site": ["O", "4e", 0.2638, 0.6974, 0.2141]}, "method": {"name": "r²SCAN supercell at one k-point, searched from several starting structures in PBEsol, relaxed in VASP, given its energies by single points in our DFT code, corrected for its size, and set against HSE06's band edges", "program": "VASP 6.6.1 for the supercells' structures, with our DFT code for their energies, our DFT code for the band edges and the permittivity, and pydefect 0.10.1 for the correction", "known_error": "Twenty-four acceptors' levels were 0.26 eV from measured ones on average, and mostly too deep; formation energies were 0.5 eV off for Schottky and Frenkel pairs, nearly all in halides, and a like calculation of neutral oxygen vacancies was 0.8 eV off. All those tests but the oxygen vacancies' had VASP's energies for the supercells, and not our DFT code's. The cells weren't relaxed again in our DFT code, which would usually change the energies only slightly. A capture's relaxation and emission peak are more sensitive to that."}, "notes": ["The remaining notes are on the crystal's structure and ground state.", "The gap in r²SCAN is typically 20 to 30% too narrow, by our tests."], "caution": "Some of these results are doubtful; see the notes after them.", "values": {"host_band_gap_eV": 6.39, "stable_charges": [0, -1], "further_charges_may_be_stable": true, "transition_levels": [{"charges": "0/-1", "above_valence_band_eV": 2.11, "below_conduction_band_eV": 4.28}], "formation_energy_with_fermi_level_at_valence_band_top_eV": {"0": 2.73, "-1": 4.83}, "formation_energy_with_fermi_level_in_mid_gap_eV": 1.64, "growth_for_these_energies": {"favours_the_defect": "most", "chemical_potentials_from_elements_at_0_K_eV": {"N": -1.03, "O": -2.9}, "in_equilibrium_with": ["elemental C", "N₂ gas at 1000 K and 1 bar", "solid Ca₂SiO₄ from the Materials Project", "solid CaO from the Materials Project"]}, "unpaired_electrons": {"0": 1, "-1": 0}, "capture_of_a_carrier": {"charge_before": 0, "captures": "electron", "zero_phonon_line_eV": 4.28, "relaxation_energy_eV": null, "mean_phonon_energy_meV": null, "huang_rhys_factor": null, "classical_barrier_to_nonradiative_capture_eV": null, "emission_peak_if_radiative_eV": null, "emission_width_at_300_K_eV": null}}, "structure": {"cell": {"a": 14.145, "b": 6.687, "c": 10.456, "beta": 101.35}, "sites": [["Ca", "4e", 0.0445, 0.0608, 0.2602], ["Ca", "4e", 0.111, 0.7418, 0.0323], ["Ca", "4e", 0.3262, 0.0082, 0.1333], ["Ca", "4e", 0.3308, 0.0086, 0.5458], ["Ca", "4e", 0.4264, 0.6599, 0.3595], ["Si", "4e", 0.1044, 0.2497, 0.0266], ["Si", "4e", 0.4434, 0.223, 0.3666], ["C", "4e", 0.2196, 0.6994, 0.3114], ["O", "4e", 0.0305, 0.1617, 0.8991], ["O", "4e", 0.0337, 0.1523, 0.6162], ["O", "4e", 0.1288, 0.7181, 0.2924], ["O", "4e", 0.1653, 0.0686, 0.1095], ["O", "4e", 0.17, 0.0766, 0.4769], ["O", "4e", 0.2638, 0.6974, 0.2141], ["O", "4e", 0.2703, 0.688, 0.4289], ["O", "4e", 0.3887, 0.1667, 0.7349], ["O", "4e", 0.4031, 0.505, 0.8607], ["O", "4e", 0.418, 0.1641, 0.9948], ["O", "4e", 0.4406, 0.7415, 0.1265]], "relaxed_in": "r²SCAN", "starting_structure": "a measured one from the Crystallography Open Database"}, "ground_state": {"method": "r²SCAN", "program": "our DFT code", "energy_above_hull_meV_per_atom": 0, "magnetic_order": "none"}, "notes_on_the_results": {"notes": ["Charges from +1 to −1 were calculated, in a supercell of 152 atoms whose images lie 12.4 Å apart. There, at one mean-value k-point, away from Γ, VASP relaxed eleven defect structures with PBEsol, and then, with r²SCAN, the best at each charge that the defect held. A relaxation stops, often at its first step in the second functional, once it is predicted to gain under 4 meV more in the first or 8 meV in the second, and that gain is counted. One that runs out of steps may have up to 50 meV left. The size correction (after Kumagai and Oba) uses a static permittivity of 8.6 to 11.8 by axis. Of three sites it is on the one that is lowest at a charge of −1, by 1.53 and 1.71 eV in PBEsol. Its other charges were started only there, and on another site its levels may differ. Of the eleven sites that O has, only three were calculated.", "Aligned by the mean electrostatic potential, HSE06's valence-band top lies 0.78 eV below r²SCAN's, and its conduction-band bottom 0.29 eV above r²SCAN's, whose gap is 5.32 eV with the supercell's settings. Unless it is said below, a deep level stays put while those edges move, so its depth changes by that edge's shift.", "The formation energies and levels are from single points in our DFT code with r²SCAN, at the same k-point, on the structures that VASP relaxed: the perfect cell's and the defect's at charges of +1, 0 and −1. The elements' energies are our DFT code's too, as the chemical potentials are. The structures, the spins, the orbitals that decide which states count and the relaxation that follows a capture are VASP's. So are r²SCAN's own gap and band edges above, and the energy by which the perfect crystal traps a carrier, which therefore compares only roughly with the energies here.", "At a charge of −1, it has 1 C at 1.29 Å, where O had 1 C at 1.29 Å. At a charge of 0, with one unpaired electron and 69% of the atoms' spin on one N, it has 1 C at 1.31 Å, where O had 1 C at 1.29 Å. At a charge of +1, it has 1 C at 1.30 Å, where O had 1 C at 1.29 Å.", "At a charge of 0 the defect can capture an electron from the conduction-band bottom, which frees 4.28 eV. The energy that the atoms then give to phonons is too sensitive to the small forces that were left on the initial structure, so it isn't given, and nor is what follows from it. Any error in HSE06's gap passes into these energies. The electron is taken from its band's edge, though by this method it first traps itself in this crystal, by 1.96 eV, which would lower the zero-phonon line by as much.", "At a charge of +1, but for the move of the valence-band top to HSE06's, holes are bound hardly more deeply than in the perfect crystal, if at all, and may lie on the host. So that charge isn't counted. Whether a charge more positive than 0 is stable isn't known, since that turns on an energy that this method can't give.", "These numbers aren't settled, and are only for information. With the Fermi level at the valence-band top, the formation energy came out at 2.50 eV at a charge of +1. Counted from the valence-band top, the runs put the level (+1/0) at 0.23 eV.", "N₂ and O₂ are taken as no richer than at 1000 K and 1 bar, and all else is at 0 K. With the Fermi level less than 1.56 eV below the conduction-band bottom its energy is below zero, so it would form until it had pushed the Fermi level back.", "Only the nearest neighbours are listed, so longer bonds may be left out. HSE06 often makes so wide a gap too narrow, by a few tenths of an eV or, in the widest, by over 2 eV, so levels may lie further from one edge or both than is given, and one just inside the true gap may be missed. The edges' error also passes into the formation energies of charged states, and of those with a shallow or localised carrier."]}, "run_times": {"this_property": ["Our DFT code, r²SCAN single point (76 atoms, 12 k-points): 11 s on 16 vCPUs (AMD EPYC).", "Our DFT code, HSE06 single point with band energies (76 atoms, 9 k-points, bands at 1 k-point): 6.3 min on 32 vCPUs (AMD EPYC).", "Our DFT code, r²SCAN single point with band energies (76 atoms, 30 k-points, bands at 4 k-points): 28 s on 16 vCPUs (AMD EPYC).", "Our DFT code, r²SCAN DFPT Γ-point phonons, permittivity and Born charges with their ground state (76 atoms, 12 k-points, further k-points of its own for the field's response): 6.1 min on 16 vCPUs (AMD EPYC).", "pydefect, finite-size charge corrections, 12 runs: 2 to 3 s each on 4 vCPUs (AMD EPYC), summing to 31 s.", "Our DFT code, r²SCAN single point, 4 runs (152 atoms, 1 k-point): from 67 s (charged cell) to 6.3 min (spin-polarised) on 4 vCPUs (Intel Xeon), summing to 13 min.", "Its runs, timed or not, include those on the perfect crystal, and any on an element, but not those behind its hull of competing phases."]}}